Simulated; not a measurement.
{"formula": "Cs2GeF6", "space_group": "Fm-3m", "property": "spin–orbit splittings at the band edges", "method": {"name": "r²SCAN with spin–orbit coupling", "program": "dft", "known_error": "In our tests on 11 semiconductors with no atom heavier than tellurium, r²SCAN's split-off energies were typically 5% under the measured ones (in Carrier and Wei, arXiv:cond-mat/0403409), while its gaps are usually too narrow, and its spin splittings have had only one test against measurement (Sakano et al., arXiv:1205.3005)."}, "notes": ["The bands, and so the gap, were made self-consistent with spin–orbit coupling, with no atom moved.", "The crystal has an inversion, which with time reversal keeps every level twofold, so no band's spins are split.", "Coordinates of k are in the reciprocal axes of the conventional cell.", "The remaining notes are on the crystal's structure and ground state.", "The gap of a halide in r²SCAN is typically 25 to 35% too narrow, by our tests."], "values": {"r²SCAN_gap_without_the_coupling_eV": 7.37, "r²SCAN_gap_with_the_coupling_eV": 7.36, "valence_top_at": "near k = (0.17, 0.17, 0.17)", "conduction_bottom_at": "Γ", "valence_split_off_energy_eV": 0.032, "valence_spin_splitting_meV": 0, "valence_spin_splitting_coefficient_α_eV_Å": 0, "conduction_spin_splitting_meV": 0, "conduction_spin_splitting_coefficient_α_eV_Å": 0}, "structure": {"cell": {"a": 8.977}, "sites": [["Cs", "8c", 0.25, 0.25, 0.25], ["Ge", "4a", 0, 0, 0], ["F", "24e", 0.2013, 0, 0]], "relaxed_in": "r²SCAN", "starting_structure": "a measured one from the Crystallography Open Database"}, "ground_state": {"method": "r²SCAN", "program": "dft", "energy_above_hull_meV_per_atom": 0, "magnetic_order": "none"}, "notes_on_the_results": {"notes": ["Without the coupling, the valence edge at Γ is a threefold level. With it, the edge there is fourfold, counting spins, and a twofold level lies 32 meV lower, which is the split-off energy.", "Without the coupling, the conduction edge isn't a threefold level that lies clear of the other bands, so it gets no split-off energy."]}, "run_times": {"this_property": ["r²SCAN+SOC single point with band energies (9 atoms, 4×4×4 k-mesh, with a search for the band edges over many further k-points): 7 s on 16 vCPUs (AMD EPYC)."]}}